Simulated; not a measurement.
{"material": "amorphous Zr₇₅Ba₂₅ oxynitride with 13% N", "nominal_atomic_percent": {"Ba": 9.46, "N": 8.08, "O": 54.09, "Zr": 28.37}, "how_its_cells_were_made": "The learned potential PET-MAD-S 1.6 cooled 6 melts of about 99 atoms (starting temperature 4200 to 4500 K) at 91 to 99 K/ps, with its pressure corrected to DFT's, to 45% of their starting temperature, and then to 300 K in a few ps. VASP, in r²SCAN+rVV10 without spin, then relaxed each glass's atoms and volume at 0 K. Springs kept the hot anions from pairing. So fast a quench leaves more disorder than a real glass has, and the composition may really crystallise or unmix.", "cells": 6, "density": {"method": "The volume that VASP's r²SCAN+rVV10 gave after the learned potential's quench.", "known_error": "It was 4% from the measured density (root mean square) in 45 oxide glasses and dense films.", "g_per_cm3": 5.41}, "thermal_conductivity": {"method": "Calculated by the harmonic theory of Allen and Feldman, in r²SCAN+rVV10 without spin, by our plane-wave PAW DFT code. That relaxed each cell's atoms again at its volume, to 0.003 eV/Å, and found its force constants by perturbation theory, at 500 eV and Γ. They were interpolated to 4×4×4 wavevectors, with the long-ranged forces of the Born charges. A mode's diffusivity sums its couplings to the others by the heat flux, and we gave that sum's delta function a Gaussian's standard deviation of 0.99 to 1 meV, which is four spacings of the lower half of the modes. The modes have Bose–Einstein statistics, and the structure is frozen at every temperature. Anharmonicity, the long free paths of sound waves, any electrons' heat and a film's interfaces are left out.", "known_error": "It usually reads low, and it failed its check on films. For about 55 bulk oxide glasses at room temperature, it gave a median 0.8 of the measured value, and 0.65 to 1.1 for eight in ten. About a quarter of those were measured as diffusivities, which we multiplied by our own heat capacities. For 19 oxide and nitride films the median was 0.8 too, but that range was 0.5 to 1.6, and it predicted the changes between one laboratory's films no better than assuming none. In–Zn and In–Ga–Zn oxides read 0.45 to 0.75, and no oxide of Hf or Zr could be checked. Other temperatures are nearly unchecked, and the cold values can be much lower still, as Si₃N₄'s was at 100 K.", "numerical_tests": "In tests on three to fourteen oxide cells each, other k-points, a higher cutoff or HSE06 moved the value at 300 K by under 2%. Twice the atoms moved Al₂O₃'s by 2%, and SiO₂'s by −1 ± 8%. VASP's force constants, with our own sum, agreed within 3% in two cells.", "at_300_k_w_per_m_k": 0.752, "its_standard_error_over_the_cells": 0.02, "by_cell_at_300_k_w_per_m_k": {"1": 0.759, "2": 0.792, "3": 0.736, "4": 0.79, "5": 0.69, "6": 0.742}, "thermal_diffusivity_at_300_k_mm2_per_s": 0.344, "by_temperature_w_per_m_k": {"100 K": 0.395, "150 K": 0.537, "200 K": 0.636, "250 K": 0.704, "300 K": 0.752, "400 K": 0.809, "500 K": 0.84, "600 K": 0.859}}, "minimum_thermal_conductivity": {"method": "Cahill and Pohl's formula, for comparison, with the speeds of sound from Voigt's averages of VASP's r²SCAN+rVV10 elastic constants. For those a learned potential proposed how the ions follow a strain.", "known_error": "For about 75 oxides and nitrides, the value at 300 K was a median 1.0 times the measured one, and 0.7 to 1.6 for eight in ten. Such cells' Young's moduli average about a fifth under the measured ones, so the speeds are probably a tenth low.", "longitudinal_and_transverse_speeds_km_per_s": [4.9, 2.59], "at_300_k_w_per_m_k": 0.84, "at_high_temperature_w_per_m_k": 0.92}, "thermodynamics": {"method": "Our harmonic sums over the same r²SCAN+rVV10 modes of our DFT code, at constant volume.", "known_error": "They weren't checked against measurements. They leave out anharmonicity, expansion, the glass transition and the configurational entropy.", "heat_capacity_j_per_g_k": {"100 K": 0.179, "150 K": 0.263, "200 K": 0.326, "250 K": 0.371, "300 K": 0.403, "400 K": 0.443, "500 K": 0.465, "600 K": 0.479}, "vibrational_entropy_at_300_k_j_per_k_and_mole_of_atoms": 22.0, "zero_point_energy_mev_per_atom": 62.1}, "vibrations": {"method": "Our sums over the same harmonic r²SCAN+rVV10 modes and Allen–Feldman diffusivities of our DFT code, with the cells pooled. A participation ratio is 1 where all atoms share a mode's energy equally.", "known_error": "They weren't checked against measurements. In four cells of various glasses, VASP's wavenumbers agreed within about 5 cm⁻¹ (root mean square). So small a cell describes the lowest band poorly, and overstates a localised mode's participation ratio.", "columns": ["per cent of the modes", "their mean diffusivity in mm²/s", "per cent of the conductivity at 300 K", "their mean participation ratio at Γ", "per cent of the infrared intensity at Γ, by the Born charges of every cell"], "by_wavenumber_per_cm": {"0 to 50": [2.7, 0.646, 6.5, 0.11, 0.3], "50 to 100": [9.1, 0.474, 15.7, 0.2, 1.1], "100 to 150": [10.1, 0.425, 15.4, 0.32, 2.4], "150 to 200": [9.2, 0.368, 11.9, 0.38, 3.7], "200 to 250": [9.2, 0.321, 9.9, 0.39, 6.5], "250 to 300": [8.9, 0.302, 8.6, 0.4, 9.6], "300 to 350": [7.9, 0.29, 7.0, 0.38, 12.6], "350 to 400": [6.7, 0.29, 5.5, 0.34, 14.1], "400 to 450": [7.0, 0.277, 5.1, 0.31, 13.5], "450 to 500": [6.6, 0.268, 4.3, 0.29, 12.3], "500 to 550": [6.1, 0.275, 3.8, 0.28, 10.2], "550 to 600": [5.0, 0.25, 2.5, 0.25, 6.5], "600 to 650": [2.5, 0.224, 1.0, 0.24, 2.4], "650 to 700": [3.3, 0.268, 1.5, 0.22, 1.8], "700 to 750": [3.0, 0.195, 0.9, 0.19, 1.5], "750 to 800": [1.9, 0.128, 0.3, 0.11, 1.0], "800 to 850": [0.6, 0.052, 0.0, 0.04, 0.5]}}, "dielectric_response": {"method": "Perturbation theory in r²SCAN+rVV10 by our DFT code, on a shifted 2×2×2 mesh, with the ions' part from the harmonic modes at Γ. One soft mode can dominate that part in a cell, so these are medians over every cell.", "known_error": "These weren't themselves checked against measurements. In 356 oxide cells both constants were a median 2% above those of a method in VASP, whose static constant erred by about 25% against measured oxides. That one was 1.6 to 1.8 times too high for five of nine films with much La or Zr, and only 0.4 to 0.6 of the four highest measured constants, those of Nb₂O₅, SrTa₂O₆, LaLuO₃ and a bismuth borate.", "electronic_dielectric_constant": 4.6, "static_dielectric_constant": 22.6, "mean_born_charges_e": {"Ba": 2.84, "N": -3.13, "O": -2.56, "Zr": 4.82}}, "run_times": ["r²SCAN+rVV10 relaxation, perturbation theory with a field and Allen–Feldman sums in our DFT code, 6 runs (98 to 100 atoms): 509 to 711 s each on 16 vCPUs (AMD EPYC)."]}